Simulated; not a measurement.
{"formula": "Mn5Fe5C4", "space_group": "P1", "property": "orbital make-up of the electronic states", "method": {"name": "r²SCAN, with Löwdin's projections of the states", "program": "our DFT code", "known_error": "In our tests on 61 crystals, our DFT code and VASP agreed within 0.05 eV on a centre and 1 point on a share nine times in ten, but another choice of orbitals often changes a share by 10 to 60% of itself, and typically moves a centre by 0.1 eV, or by 0.3 for an early metal's d and 0.7 for a metal's p."}, "notes": ["Our DFT code projects the states on free atoms' orbitals, made orthogonal by Löwdin's method, and our own script averages over energy, so counts and shares are approximate.", "A shell's centre is the mean energy of the middle 80% of its filled states, over all its element's atoms, and its marks are the means around their 10% and 90% points. Its count includes its share of the bonds, so a formally empty shell has one too.", "Energies are from the Fermi level, and states are counted down to −12 eV, or −17 for C 2p. A shell may have gaps between its marks, so its centre is a mean and needn't be a level. Weight in a distant band can pull a mark far out, and the centre too.", "Densities of states are of both spins, and are converged to about 5%, except beside narrow peaks and in dips. Those at the Fermi level are averaged over about 0.1 eV, so beside a steep edge they take in its tail.", "The rest of the states lies in shells that aren't named, such as most elements' outer s, or in no orbital, as between the atoms. Most metals' empty p shells aren't projected on, so their neighbours' counts and shares take in part of that weight.", "The remaining notes are on the crystal's structure and ground state.", "r²SCAN puts the magnetic metals Cr, Fe and Co too low in energy beside many of their compounds, so one that has been made can seem unstable, most of all where that element is among its competing phases.", "r²SCAN can give a metal moments that are too large, or that the real one lacks, and can choose the wrong order."], "values": {"filled_shells": {"Mn 3d": {"electrons_per_atom": 5.7, "centre_eV": -2.51, "lower_mark_eV": -5.4, "upper_mark_eV": -0.8}, "Fe 3d": {"electrons_per_atom": 6.6, "centre_eV": -2.88, "lower_mark_eV": -5.3, "upper_mark_eV": -0.9}, "C 2p": {"electrons_per_atom": 3.5, "centre_eV": -5.35, "lower_mark_eV": -7.1, "upper_mark_eV": -2.6}}, "states_at_the_fermi_level_per_eV_per_atom": 0.43, "mean_states_per_eV_per_atom_in_ranges_from_the_fermi_level": {"−1.5 to 0 eV": 0.81, "−0.3 to 0 eV": 0.41, "0 to 0.3 eV": 0.48, "0 to 1.5 eV": 0.65}, "shares_at_the_fermi_level_percent": {"Mn 3d": 43, "Fe 3d": 37, "C 2p": 11, "the rest": 9}, "states_at_the_fermi_level_per_eV_per_atom_of_its_element": {"Mn 3d": 0.51, "Fe 3d": 0.45, "C 2p": 0.16}}, "structure": {"cell": {"a": 4.835, "b": 5.046, "c": 6.081, "alpha": 97.47, "beta": 111.18, "gamma": 90.22}, "sites": [["Mn", "1a", 0, 0, 0], ["Mn", "1a", 0.046, 0.539, 0.4202], ["Mn", "1a", 0.1816, 0.0407, 0.4314], ["Mn", "1a", 0.2321, 0.5813, 0.857], ["Mn", "1a", 0.4375, 0.0876, 0.8629], ["Fe", "1a", 0.452, 0.3804, 0.2534], ["Fe", "1a", 0.5874, 0.871, 0.2396], ["Fe", "1a", 0.6466, 0.7062, 0.6227], ["Fe", "1a", 0.7793, 0.2011, 0.605], ["Fe", "1a", 0.7935, 0.497, -0.0089], ["C", "1a", 0.032, 0.8749, 0.6544], ["C", "1a", 0.1983, 0.7078, 0.2024], ["C", "1a", 0.4252, 0.3715, 0.6355], ["C", "1a", 0.8025, 0.2057, 0.2172]], "relaxed_in": "r²SCAN", "starting_structure": "a calculated one from the Materials Project"}, "ground_state": {"method": "r²SCAN", "program": "our DFT code", "energy_above_hull_meV_per_atom": 122, "magnetic_order": "ferromagnetic"}, "notes_on_the_results": {"notes": ["Within 1.5 eV of the Fermi level the density of states, per eV and atom and averaged over about 0.1 eV, is highest (1.23) at the lower end of that range. Within 1.5 eV of the Fermi level it is lowest (0.38) at −0.10 eV."]}, "run_times": {"this_property": ["Our DFT code, r²SCAN single point with density of states (14 atoms, 392 k-points, 2,340-point k-mesh for the density of states, spin-polarised): 5.0 min on 16 vCPUs (AMD EPYC)."]}}